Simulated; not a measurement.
{"film": "amorphous In–Ga–Zn oxide (In:Ga:Zn = 10:1:1)", "defect": "one added H", "method": "Plane-wave PAW DFT in VASP 6.6.1, with the potentials In_d, Ga_d_GW, Zn, O and H, at 450 eV, in a periodic amorphous cell of about 72 metal atoms, made self-consistent at the one k-point (¼, ¼, ¼). Each run begins with a rough one in PBEsol, which in a charged cell gives a BRMIX warning, as it starts from neutral atoms. Every run is a single point at a structure that r²SCAN relaxed in our DFT code, in a cell that a learned potential had quenched. A defect's structure is a minimum from a search about one site. It needn't be the lowest there, nor its charge the stable one. The cell has one defect for about 100 O, and a uniform background cancels any charge. Its O are matched to the perfect film's by the least movement, which also names any vacant site, and a distance from the defect is from the nearest of that site and its H. r²SCAN and LAK are meta-GGAs, and HSE06 is a screened hybrid. A quadrupole coupling, as NMR sees it, is C_Q = eQV_zz/h, where V_zz is the largest principal value in size of the electric field gradient at the nucleus, with the atoms at rest and no spin. η is that tensor's asymmetry, from 0 to 1, and near 1 the sign of C_Q means little. Q is 2.85783 for ²H, −25.58 for ¹⁷O, 772 for ¹¹⁵In, 107 for ⁷¹Ga and 122 for ⁶⁷Zn, in mb (Pyykkö, Mol. Phys. 116, 1328, 2018), the last good to 8%. The cores are frozen, so their polarisation is left out. The atoms described are any H, any hydroxyl's O, the nearest metal to any H on metal and, where electrons are trapped, the nearby metal or pair of metals whose spheres gain most s electrons in r²SCAN. Beside an H, those must also match the metals that hold the electrons in our DFT code. If that leaves no O or no metal, the most changed one is added, which is that within 4 Å whose 1s level the defect moves most, up or down. In, Ga and Zn count as bonded to O within 2.65, 2.35 and 2.5 Å, and to H within 2.45, 2.2 and 2.25, and H to O within 1.3.", "film's_making": "The film is modelled by 7 cubic, periodic and stoichiometric cells of 177 atoms, with no surface and no hydrogen of their own. A learned potential cooled each from a melt, at 30 K/ps from 1,900 to 700 K, at no pressure. Most compositions were cooled more slowly, but those like this one then tend to crystallise. 1 more of this film's cells was dropped for beginning to crystallise. r²SCAN relaxed the cells to zero pressure, though a cube keeps a shear stress of about 1 GPa, and aged them: it put a vacancy (neutral, and +2) or a proton at each O, or a hydride beside each metal atom, relaxed, undid that and relaxed again, and kept any form that was over 0.04 eV lower with no O–O or metal–metal bond. A wider search can still find lower ones. A sputtered or ALD film isn't made so, and its structure may differ.", "known_errors": "Against PySCF's r²SCAN with all electrons in 11 small molecules, the gradients at In, Ga and Zn were on average 10 to 12% too small with the usual potentials, and 2 to 4% with semicore ones, which free the next s and p shells. With either they were about 4% too small at O, and 3% too large at H. In four cells of amorphous InGaZnO₄, semicore potentials raised In's by 10%, Ga's by 9% and Zn's by 4%. No value here is corrected for that. In five defects' cells with the usual potentials, a cutoff of 600 eV or four k-points moved an element's in r²SCAN by under 1% on average. No larger cell was tried, and no second code has repeated a film.", "lab_check": "Against seven measured couplings of Zn, Ga and O in crystalline oxides and hydroxides, r²SCAN's median miss was 20%, which misses our bar of 15%, LAK's 20% and HSE06's 18%. r²SCAN's were 20 to 26% too small at three Ga, 43% at the one Zn, and up to 17% too large at three O. With semicore potentials, which we tried afterwards, its median miss was 18%. We found none at In or H, or in a film.", "series": "Quadrupole couplings: added H atoms in amorphous In–Ga–Zn oxide (In:Ga:Zn = 10:1:1)", "cell": {"name": "cell 3, site 85", "atoms_with_no_defect": "In60 Ga6 Zn6 O105", "side_Å": 13.24, "film's_density_g/cm³": 6.57}, "charge": "−1", "hydrogen_is": "a hydroxyl", "atoms_within_4_Å_of_the_defect_or_described_below,_by_their_numbers_in_this_cell,_xyz_in_Å": "H 177: 0.00 0.00 0.00; O 78: -0.65 0.57 -0.47; O 167: 0.99 -0.94 0.77; In 50: 0.62 0.55 2.49; In 53: 1.98 -1.22 -1.34; In 21: 0.01 1.98 -1.85; O 97: -1.89 -2.03 -0.28; In 41: -2.45 -0.31 -1.40; In 39: -0.60 -2.55 1.28; O 129: -0.62 2.23 1.78; O 121: 1.95 2.14 -0.65; O 79: -1.19 -0.87 2.63; In 31: -2.22 2.49 0.27; O 85: -3.27 0.66 0.61; O 147: -2.33 1.76 -1.84; O 80: 2.12 2.00 2.00; O 141: 0.78 -2.85 -2.02; Ga 61: 3.33 1.53 0.52; O 166: -0.50 3.66 -0.63; O 127: -1.66 -1.51 -3.00; In 26: 0.11 -0.45 -3.73; In 48: 2.58 -1.95 1.94; In 45: 1.02 3.52 0.95; O 131: 3.82 -0.21 1.13", "about_this_form": ["In r²SCAN this form's highest filled level lies over the conduction edge or within 0.3 eV of it, so in a larger cell the band may take its electrons.", "Its H is bonded as at charge +1, and metals nearby trap the two further electrons. Except in Ga-rich films with no In, such forms nearly always lie over their site's form at +1 in HSE06, even with the Fermi level at the conduction edge."], "nuclei": [{"nucleus": "²H of atom 177", "is": "a hydroxyl's H", "neighbours_(and_how_many_O_each_metal_has)": "nearest O at 0.990 and 1.57 Å; its O has In at 2.08 Å (5 O), In at 2.20 Å (6 O), In at 2.58 Å (7 O)", "C_Q_MHz": {"r²SCAN": 0.207, "LAK": 0.204, "HSE06": 0.208}, "η": {"r²SCAN": 0.01, "LAK": 0.01, "HSE06": 0.01}}, {"nucleus": "¹⁷O of atom 78", "is": "a hydroxyl's O", "neighbours_(and_how_many_O_each_metal_has)": "In at 2.08 Å (5 O), In at 2.20 Å (6 O), In at 2.58 Å (7 O); H at 0.990 Å", "from_the_defect_Å": 0.99, "in_the_perfect_film": "In at 2.05 Å (4 O), In at 2.05 Å (5 O), In at 2.07 Å (5 O)", "moved_from_there_Å": 2.39, "in_the_perfect_film_in_r²SCAN": {"C_Q_MHz": 5.68, "η": 0.41}, "C_Q_MHz": {"r²SCAN": -4.86, "LAK": -5.07, "HSE06": -4.97}, "η": {"r²SCAN": 0.69, "LAK": 0.61, "HSE06": 0.72}}, {"nucleus": "¹¹⁵In of atom 26", "is": "a metal with a share of the trapped electrons", "neighbours": "O at 2.06, 2.14 and 2.19 Å; nearest metal In at 3.07 Å", "from_the_defect_Å": 3.76, "in_the_perfect_film": "O at 2.03, 2.05, 2.08 and 2.10 Å; nearest metal In at 3.37 Å", "moved_from_there_Å": 0.34, "s_electrons_gained_in_r²SCAN": 0.11, "in_the_perfect_film_in_r²SCAN": {"C_Q_MHz": -113, "η": 0.87}, "C_Q_MHz": {"r²SCAN": -185, "LAK": -195, "HSE06": -196}, "η": {"r²SCAN": 0.6, "LAK": 0.52, "HSE06": 0.58}}, {"nucleus": "¹¹⁵In of atom 53", "is": "a metal with a share of the trapped electrons", "neighbours": "O at 2.12, 2.13, 2.15 and 2.35 Å; nearest metal Zn at 3.00 Å", "from_the_defect_Å": 2.68, "in_the_perfect_film": "O at 2.05, 2.13, 2.15, 2.15 and 2.29 Å; nearest metal Zn at 2.98 Å", "moved_from_there_Å": 0.09, "s_electrons_gained_in_r²SCAN": 0.07, "in_the_perfect_film_in_r²SCAN": {"C_Q_MHz": -269, "η": 0.93}, "C_Q_MHz": {"r²SCAN": 136, "LAK": 138, "HSE06": 150}, "η": {"r²SCAN": 0.5, "LAK": 0.51, "HSE06": 0.45}}], "other_atoms_within_4_Å": {"columns": "the atom (and its neighbours), its distance from the defect in Å, C_Q in MHz in the perfect film in r²SCAN, the same here in r²SCAN, LAK and HSE06, and η here in r²SCAN", "rows": ["O 167 (In4) 1.57 -2.77 -2.72 -2.58 -2.82 0.43", "In 50 (6 O) 2.63 79 77 76 82 0.66", "In 21 (5 O) 2.71 285 -326 -321 -347 0.80", "O 97 (In4) 2.79 -1.82 2.16 2.06 2.22 0.76", "In 41 (6 O) 2.83 -273 -192 -190 -202 0.27", "In 39 (6 O) 2.92 234 284 282 299 0.66", "O 129 (In4) 2.92 1.28 1.24 1.09 1.39 0.68", "O 121 (In3Ga) 2.97 -2.73 -2.39 -2.29 -2.49 0.81", "O 79 (In3Zn) 3.02 -2.80 -2.85 -2.70 -3.02 0.58", "In 31 (7 O, was 6 O) 3.34 -141 136 135 143 0.62", "O 85 (In4) 3.39 2.99 2.98 2.76 3.14 0.52", "O 147 (In4, was In3) 3.45 3.70 -2.34 -2.27 -2.38 0.88", "O 80 (In2Ga2) 3.54 1.77 1.73 1.64 1.77 0.51", "O 141 (In3Zn) 3.58 2.71 -2.84 -2.72 -2.98 0.86", "Ga 61 (5 O) 3.70 14.8 15.1 15.1 15.5 0.61", "O 166 (In4) 3.75 -2.81 1.90 1.75 2.02 0.92", "O 127 (In3Zn) 3.75 3.15 2.87 2.66 2.95 0.94", "In 48 (6 O) 3.77 163 175 172 184 0.49", "In 45 (6 O) 3.79 187 164 161 174 0.86", "O 131 (In2GaZn) 3.99 3.83 3.64 3.48 3.78 0.80"]}, "run_times": ["r²SCAN ground state, with core levels and field gradients, in VASP, 2 runs (177 to 178 atoms): 552 to 698 s each on 16 vCPUs (AMD EPYC).", "LAK ground state, with core levels and field gradients, in VASP (178 atoms): 738 s on 16 vCPUs (Intel Xeon).", "HSE06 ground state, with core levels and field gradients, in VASP (178 atoms): 3,653 s on 16 vCPUs (AMD EPYC)."]}